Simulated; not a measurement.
{"formula": "BaSrMgP2", "space_group": "Cmc2_1", "property": "band gap", "method": {"name": "HSE06, without phonons or spin–orbit coupling, but for the values that name the coupling", "program": "dft", "known_error": "In our tests on 150 semiconductors to which it gave 1 to 4 eV, HSE06 missed the measured gap by 0.3 eV on average, and was up to about 1 eV too narrow in ionic ones."}, "notes": ["Coordinates of k are in the reciprocal axes of the conventional cell."], "values": {"band_gap_eV": 1.64, "gap_type": "indirect", "valence_top_at": "Γ", "conduction_bottom_at": "zone-boundary point k = (0, 1, 0)", "least_direct_gap_eV": 1.83, "least_direct_gap_at": "zone-boundary point k = (0, 1, 0)", "band_gap_with_spin_orbit_eV": 1.62}, "structure": {"cell": {"a": 4.42, "b": 17.107, "c": 7.478}, "sites": [["Ba", "4a", 0, 0.203, 0], ["Sr", "4a", 0, 0.0341, 0.3181], ["Mg", "4a", 0, 0.4084, 0.1675], ["P", "4a", 0, 0.1631, 0.5862], ["P", "4a", 0, 0.445, 0.5211]], "relaxed_in": "r²SCAN+rVV10", "starting_structure": "a calculated one from the Open Quantum Materials Database"}, "ground_state": {"method": "r²SCAN+rVV10", "program": "dft", "energy_above_hull_meV_per_atom": 0, "band_gap_eV": 1.31, "magnetic_order": "none"}, "notes_on_the_results": {"notes": ["The gap with spin–orbit coupling is HSE06's, less the 0.02 eV that the coupling takes from the gap in r²SCAN on this structure."]}, "run_times": {"this_property": ["HSE06 single point with band energies (10 atoms, 48 k-points, bands at 2 k-points): 21 s on 16 vCPUs (AMD EPYC).", "r²SCAN single point, 2 runs (10 atoms): 9 s (45 k-points) and 19 s (160 k-points) on 4 vCPUs (AMD EPYC).", "r²SCAN single point with band energies, 3 runs (10 atoms, 45 k-points): from 10 s (bands at 8 k-points) to 23 s (bands at 62 k-points) on 4 vCPUs (AMD EPYC), summing to 44 s.", "r²SCAN+SOC single point with band energies (10 atoms, 45 k-points, with a search for the band edges over many further k-points): 45 s on 16 vCPUs (Intel Xeon).", "Together these used 22 vCPU-minutes.", "Of these, the runs added for a study of the band edges with spin–orbit coupling (methods run: r²SCAN, r²SCAN+SOC) used 17 vCPU-minutes.", "A calculation may also rest on runs that weren't added for it."]}}